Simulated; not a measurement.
{"formula": "MnCoB", "space_group": "Pmma", "property": "magnetic ground state among collinear orders", "method": {"name": "r²SCAN", "program": "dft", "known_error": "On metals of V to Ni other than oxides and halides in our tests, it told rightly whether a magnet has a net moment or is an antiferromagnet in 82 of 96, made strong magnets' net moments 14% too large on average, and gave moments to 13 of 22 that have no magnetic order. Its competing phases and elements may have used one too. Put on one zero, their energies agreed within 0.13 meV per atom in nine of ten, but about one magnetic run in fifty ended in another state."}, "notes": ["The moments are spins alone, and a site's is that within a sphere whose radius is about 0.4 of its atom's shortest bond.", "A label such as Mn1 counts that element's sites, in the structure's order.", "The polarisation is averaged over about 0.1 eV.", "Moments that are too large can reverse the polarisation's sign, as they do in iron.", "In our tests r²SCAN made most magnetic metals' net moments too large, a few by over half. A weak moment can be several times too large, and even a large one may not be real."], "caution": "Some of these results are doubtful; see the notes after them.", "structure": {"cell": {"a": 9.985, "b": 2.904, "c": 5.754}, "sites": [["Mn", "2e", 0.25, 0, 0.1522], ["Mn", "4i", 0.047, 0, 0.7706], ["Co", "2f", 0.25, 0.5, 0.8062], ["Co", "4j", 0.1226, 0.5, 0.4281], ["B", "2e", 0.25, 0, 0.5525], ["B", "4j", 0.0865, 0.5, 0.0546]], "relaxed_in": "r²SCAN", "starting_structure": "a calculated one from the Alexandria database"}, "values": {"magnetic_order": "ferromagnetic", "kind_of_order_is_decided_in_this_method": true, "net_moment_μB_per_formula_unit": 3.95, "magnetisation_T": 1.65, "site_moments_μB": {"Mn1": 2.95, "Mn2": 2.81, "Co1": 1.28, "Co2": 1.27, "B1": -0.13, "B2": -0.17}, "spin_polarisation_at_fermi_level_percent": 37, "list_of_orders": [{"order": "parallel spins", "energy_meV_per_magnetic_atom": 0}, {"order": "spins opposed in none of the Co1–Mn1 pairs at 2.46 Å, none of the Co2–Mn1 pairs at 2.50 Å, none of the Co2–Mn2 pairs at 2.51 Å and all of the Co1–Co2 pairs at 2.52 Å", "energy_meV_per_magnetic_atom": 75}, {"order": "spins opposed in all of the Co1–Mn1 pairs at 2.46 Å, none of the Co2–Mn1 pairs at 2.50 Å, none of the Co2–Mn2 pairs at 2.51 Å and none of the Co1–Co2 pairs at 2.52 Å", "energy_meV_per_magnetic_atom": 94}]}, "ground_state": {"method": "r²SCAN", "program": "dft", "energy_above_hull_meV_per_atom": 0}, "notes_on_the_results": {"notes": ["By their coarse meshes of k-points, the list's energies can be several meV off.", "This is the lowest state found from 41 collinear starts. The list's distances and energies, per Mn or Co atom, are from rougher runs with fewer k-points, on the structure relaxed from parallel spins. With the two compared states relaxed and with the full k-points, the best other state lies 65 meV per Mn or Co atom higher. The list leaves out further states, from +115 up."]}}